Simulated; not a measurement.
{"material": "amorphous SiO₂/largely crystalline HfO₂ with an oxide layer of 50% Eu and 50% Lu, at 10.9×10¹⁴ cations/cm²", "family": "thinner and thicker dipole layers between amorphous silica and largely crystalline hafnia", "design": {"dopant": "Eu", "codopant": "Lu", "share": 50, "cations": 12}, "added_cations_1e14_per_cm2": {"Eu": 5.44, "Lu": 5.44}, "method": "Learned potentials made this structure. NEP89 quenched the two films, and PET-MAD relaxed them, and then, with every mass set to 25 u, melted the middle of the stack at 5000 K, held it at 3200 K for 4.5 ps, cooled it to 1400 K in 9 ps and then to 100 K, and relaxed it. r²SCAN in VASP at 420 eV (PAW, Γ point, dipole correction) then relaxed it for up to 12 steps, towards 0.12 eV/Å. Atoms tagged 0 stayed where the potentials put them, and those tagged 2 moved as one body. A threshold shift is the vacuum step of a blank, which is the same stack with a layer of HfO₂, less this stack's. The learned potential is poor for open 4f shells, so it melted Y in place of Eu, and only the DFT relaxation tells the two apart. There Eu is trivalent, with its 4f electrons held in the core, so their levels are left out of the gap. Our DFT code has no PAW file of Eu, Gd or Yb with 4f in the core, so VASP calculated these cells. The undoped ones are our DFT code's. The blank's layer has as many cations as this one. What HSE06 adds to the blank is taken from a blank with eight. No cell was tested for whether bonds still join the silica to the hafnia.", "check_against_measurements": "At this dose the method failed its check. With La, Al and Y, mean shifts from the blank were 0.37 V off, where predicting no shift gives 0.29, though the three came out in the measured order. From the stack with no layer, which wasn't the check's zero, they were 0.20 V off. The measured values were interpolated or scaled from other doses, and the other elements and quantities are unchecked at this one. No measured shift was compared for Eu. No measured shift was compared for Lu.", "limits": "There is no silicon channel, gate metal or fixed charge, and the layer was put at the interface by hand. The potentials have no explicit long-range electrostatics. PET-MAD's energies favour large dipoles more than r²SCAN's do, so it probably exaggerates differences between layers. The slab's free faces can set its gap. The melt's height is fixed by an assumed volume for each oxide, which the added thickness mostly repeats.", "note": "This is one small glass. Its step scatters from glass to glass by 0.6 to 1.2 V, depending on the layer, so only the mean of many is a prediction. A state's shares are of its weight inside VASP's PAW spheres, and another division would give other shares.", "zero_of_the_shifts": "The blank only adds HfO₂ to HfO₂, which should shift nothing, yet its vacuum step lies 0.41 ± 0.05 V from that of the stack with no layer, for an unknown cause. So the zero of these shifts is unsure by about that much, and those from the blank were mostly more negative than the measured ones.", "threshold_shift_of_all_cells_V": {"mean": -0.545, "standard_error": 0.083, "cells": 128, "mean_from_the_stack_with_no_layer": -0.135}, "r2SCAN": {"vacuum_step_hafnia_less_silica_eV": -0.012, "slab_gap_eV": 3.815, "highest_filled_state_shares": {"O": 0.95, "Si": 0.0, "Hf": 0.05, "Lu": 0.0, "Eu": 0.0}, "lowest_empty_state_shares": {"O": 0.26, "Si": 0.06, "Hf": 0.04, "Lu": 0.22, "Eu": 0.43}, "threshold_shift_V": -1.782, "largest_force_left_eV_per_angstrom": 0.862, "dopants": {"Eu": {"effective_coordination_number": 5.44, "oxygen_bond_angstrom": 2.302, "share_of_its_oxygens_on_Si": 0.52, "share_of_its_oxygens_on_Hf": 0.45}, "Lu": {"effective_coordination_number": 4.88, "oxygen_bond_angstrom": 2.153, "share_of_its_oxygens_on_Si": 0.31, "share_of_its_oxygens_on_Hf": 0.54}}, "Si_O_Si_bridges": 41, "oxygens_on_one_Si": 14, "O_O_bonds": 0}, "structure_from_the_learned_potentials": {"cell_angstrom": [10.5, 10.5, 31.0], "elements": "O O O O O O O O O O Si O O Si O Si O Si Si Si O O Si O Si Si O O O O O O O O O Si Si Si Si O O O O Si Si Si Si O O O O O O Si O Si Si Si O Si Si O O O Si O O O O O O O O O Hf O O Hf O O O O Hf Hf O Hf Hf O O O O O O O Hf Hf Hf O O O Hf O O O O Hf O O O O O Hf Hf O O O O Hf O O O Hf Hf O O Hf Hf O O O Hf O Hf O O Hf Hf O Hf O Hf O O O Lu Lu Eu O Lu O O O Eu O Eu O O O O O Lu Eu Lu O O O O O O Eu O Lu Eu O", "tags": "111111010110011001101100110001111110100000001100101011010100010101000000212212122222111121121111122112211112221212222211212122112222211111212211111111111111111111111111111111", "positions_angstrom": [[4.576, 5.542, 15.99], [2.896, 6.84, 13.116], [8.498, 9.658, 10.562], [0.318, 0.219, 11.171], [9.776, 5.115, 11.541], [0.898, 3.15, 11.74], [4.453, 9.65, 7.115], [7.291, 9.038, 15.272], [8.537, 1.467, 6.666], [8.377, 7.088, 10.785], [10.482, 4.194, 12.663], [7.376, 3.233, 5.353], [0.946, 4.693, 7.355], [3.799, 2.756, 12.833], [5.819, 0.351, 11.076], [6.876, 3.673, 9.277], [5.668, 2.308, 6.878], [6.043, 0.67, 12.657], [2.079, 3.472, 10.68], [7.638, 4.477, 6.394], [7.535, 4.65, 10.361], [6.991, 2.118, 9.719], [7.037, 1.801, 6.138], [3.736, 7.984, 9.174], [9.973, 0.623, 16.68], [9.964, 10.157, 9.942], [4.227, 7.091, 6.767], [0.634, 2.072, 6.947], [2.06, 8.692, 7.248], [7.525, 8.558, 12.785], [0.833, 4.928, 13.753], [2.425, 5.046, 10.908], [9.871, 9.455, 16.72], [0.799, 1.186, 15.942], [2.576, 6.123, 18.128], [10.15, 5.696, 7.379], [7.607, 8.437, 11.116], [1.544, 3.213, 7.684], [5.978, 0.838, 9.526], [6.539, 0.26, 5.762], [0.088, 8.867, 9.081], [5.784, 6.479, 8.744], [7.687, 3.846, 7.892], [4.573, 2.698, 8.004], [3.398, 5.741, 12.063], [5.022, 7.279, 9.926], [0.469, 8.68, 7.499], [9.09, 5.178, 6.254], [4.611, 6.316, 11.152], [5.279, 3.87, 8.919], [6.098, 8.329, 10.544], [10.352, 9.984, 6.723], [3.312, 2.572, 11.276], [6.36, 8.657, 14.016], [9.738, 0.863, 8.853], [5.996, 6.197, 15.605], [5.798, 6.813, 7.136], [8.839, 5.633, 10.34], [4.536, 1.378, 8.96], [9.944, 0.983, 7.253], [3.575, 8.362, 7.585], [3.823, 4.409, 13.048], [6.461, 5.6, 6.308], [1.671, 7.332, 15.635], [6.073, 9.755, 6.978], [5.283, 2.1, 13.026], [9.519, 5.755, 8.872], [6.605, 8.215, 6.826], [3.15, 3.108, 7.344], [6.627, 10.364, 8.394], [1.504, 2.949, 9.272], [10.481, 7.232, 6.982], [4.486, 1.208, 23.829], [9.5, 1.151, 18.122], [0.984, 7.929, 25.219], [0.982, 9.183, 23.636], [9.779, 10.341, 21.977], [6.233, 5.344, 24.118], [6.234, 2.513, 21.824], [0.986, 6.457, 23.831], [6.232, 3.97, 25.589], [7.98, 9.185, 23.636], [9.734, 5.346, 24.119], [4.486, 2.677, 25.22], [8.573, 3.397, 16.51], [0.966, 3.702, 21.506], [9.766, 1.093, 20.23], [9.647, 2.571, 21.646], [7.984, 6.46, 23.829], [2.63, 3.58, 16.316], [2.746, 2.557, 21.698], [0.987, 3.932, 23.639], [9.676, 6.564, 17.993], [6.185, 10.306, 22.004], [2.726, 6.329, 20.183], [0.984, 8.974, 21.494], [2.652, 1.13, 20.192], [2.736, 1.53, 25.646], [2.734, 3.971, 25.597], [0.942, 10.322, 19.992], [7.953, 3.73, 21.459], [9.729, 1.531, 25.646], [2.736, 6.781, 25.647], [6.246, 5.032, 21.921], [7.784, 2.291, 19.824], [2.776, 1.615, 16.149], [2.754, 5.071, 21.952], [6.233, 9.221, 25.594], [7.984, 1.213, 23.82], [4.484, 6.46, 23.827], [2.74, 10.342, 21.9], [9.732, 0.095, 24.12], [4.47, 3.658, 21.518], [6.233, 6.778, 25.646], [9.734, 6.781, 25.645], [4.49, 9.184, 23.634], [4.481, 3.932, 23.638], [2.734, 0.095, 24.119], [6.233, 7.828, 21.737], [7.94, 7.667, 19.735], [0.983, 1.208, 23.836], [4.439, 8.867, 21.476], [4.486, 7.929, 25.218], [9.727, 7.792, 21.652], [2.734, 9.222, 25.588], [7.984, 2.679, 25.215], [6.206, 1.029, 20.45], [8.017, 10.298, 20.121], [7.984, 3.937, 23.633], [6.238, 1.528, 25.643], [7.983, 7.929, 25.22], [9.732, 3.972, 25.59], [6.236, 0.092, 24.118], [4.357, 4.948, 19.931], [4.556, 2.268, 19.885], [9.749, 6.343, 20.208], [7.984, 8.889, 21.532], [4.424, 7.549, 19.88], [0.984, 2.681, 25.223], [4.501, 10.244, 19.908], [2.735, 5.343, 24.123], [9.729, 9.222, 25.591], [8.744, 0.999, 15.6], [4.868, 1.819, 16.728], [8.055, 5.182, 17.442], [1.015, 7.482, 17.637], [7.871, 3.002, 14.576], [0.911, 5.115, 20.094], [2.358, 8.745, 14.381], [6.333, 4.085, 17.962], [0.549, 9.753, 13.841], [2.684, 7.8, 21.709], [7.261, 2.083, 17.654], [0.975, 2.323, 19.963], [0.75, 1.246, 12.993], [5.377, 9.856, 13.454], [9.587, 3.0, 13.322], [0.994, 7.655, 19.8], [5.603, 7.297, 14.394], [8.133, 5.05, 19.83], [4.528, 10.345, 17.642], [7.929, 8.738, 17.758], [8.911, 9.884, 14.249], [7.096, 5.111, 15.1], [3.332, 10.02, 15.796], [2.768, 1.975, 13.819], [7.535, 0.883, 13.236], [9.649, 5.091, 21.96], [6.59, 10.451, 17.966], [2.494, 5.399, 15.069], [6.725, 6.929, 16.923], [6.184, 6.338, 20.226], [4.208, 4.162, 17.814], [2.761, 1.02, 18.095]]}, "structure_after_r2SCAN": {"cell_angstrom": [10.5, 10.5, 31.0], "elements": "O O O O O O O O O O Si O O Si O Si O Si Si Si O O Si O Si Si O O O O O O O O O Si Si Si Si O O O O Si Si Si Si O O O O O O Si O Si Si Si O Si Si O O O Si O O O O O O O O O Hf O O Hf O O O O Hf Hf O Hf Hf O O O O O O O Hf Hf Hf O O O Hf O O O O Hf O O O O O Hf Hf O O O O Hf O O O Hf Hf O O Hf Hf O O O Hf O Hf O O Hf Hf O Hf O Hf O O O Lu Lu Eu O Lu O O O Eu O Eu O O O O O Lu Eu Lu O O O O O O Eu O Lu Eu O", "tags": "111111010110011001101100110001111110100000001100101011010100010101000000212212122222111121121111122112211112221212222211212122112222211111212211111111111111111111111111111111", "positions_angstrom": [[4.371, 5.275, 15.826], [2.719, 6.718, 13.035], [8.515, 9.645, 10.607], [0.402, 0.227, 11.084], [9.883, 5.183, 11.45], [0.96, 3.177, 11.775], [4.453, 9.65, 7.115], [7.015, 8.922, 15.204], [8.537, 1.467, 6.666], [8.353, 7.082, 10.753], [10.412, 4.178, 12.593], [7.376, 3.233, 5.353], [0.946, 4.693, 7.355], [3.767, 2.676, 12.745], [5.718, 0.29, 11.014], [6.876, 3.673, 9.277], [5.668, 2.308, 6.878], [5.939, 0.549, 12.592], [2.104, 3.434, 10.67], [7.638, 4.477, 6.394], [7.559, 4.631, 10.365], [6.983, 2.117, 9.734], [7.037, 1.801, 6.138], [3.736, 7.984, 9.174], [9.811, 0.499, 16.339], [9.971, 10.152, 9.94], [4.227, 7.091, 6.767], [0.634, 2.072, 6.947], [2.06, 8.692, 7.248], [7.354, 8.405, 12.75], [0.588, 4.798, 13.851], [2.482, 5.004, 10.813], [9.675, 9.334, 16.368], [0.591, 1.04, 15.516], [2.122, 6.114, 17.638], [10.15, 5.696, 7.379], [7.578, 8.417, 11.088], [1.544, 3.213, 7.684], [5.978, 0.838, 9.526], [6.539, 0.26, 5.762], [0.088, 8.867, 9.081], [5.784, 6.479, 8.744], [7.687, 3.846, 7.892], [4.573, 2.698, 8.004], [3.386, 5.665, 12.037], [5.008, 7.271, 9.93], [0.469, 8.68, 7.499], [9.09, 5.178, 6.254], [4.611, 6.347, 11.187], [5.279, 3.87, 8.919], [6.095, 8.346, 10.463], [10.352, 9.984, 6.723], [3.341, 2.503, 11.176], [6.115, 8.527, 13.928], [9.738, 0.863, 8.853], [5.727, 6.038, 15.451], [5.798, 6.813, 7.136], [8.845, 5.64, 10.326], [4.536, 1.378, 8.96], [9.944, 0.983, 7.253], [3.575, 8.362, 7.585], [3.834, 4.313, 12.95], [6.461, 5.6, 6.308], [1.199, 7.342, 15.371], [6.073, 9.755, 6.978], [5.257, 2.018, 12.991], [9.519, 5.755, 8.872], [6.605, 8.215, 6.826], [3.15, 3.108, 7.344], [6.627, 10.364, 8.394], [1.504, 2.949, 9.272], [10.481, 7.232, 6.982], [4.193, 1.006, 23.371], [9.37, 1.009, 17.78], [0.691, 7.727, 24.761], [0.688, 8.981, 23.178], [9.5, 10.147, 21.558], [5.94, 5.143, 23.66], [5.942, 2.313, 21.32], [0.693, 6.256, 23.373], [5.939, 3.768, 25.131], [7.687, 8.983, 23.178], [9.44, 5.144, 23.661], [4.192, 2.476, 24.762], [8.53, 3.318, 16.111], [0.706, 3.505, 21.073], [9.503, 0.889, 19.884], [9.377, 2.394, 21.244], [7.69, 6.259, 23.37], [2.338, 3.294, 16.184], [2.5, 2.356, 21.247], [0.694, 3.73, 23.181], [9.342, 6.599, 17.631], [5.946, 10.096, 21.525], [2.405, 6.14, 19.71], [0.686, 8.757, 21.09], [2.359, 0.89, 19.804], [2.442, 1.328, 25.188], [2.44, 3.769, 25.139], [0.661, 10.068, 19.551], [7.674, 3.511, 21.021], [9.436, 1.33, 25.188], [2.442, 6.58, 25.188], [5.963, 4.826, 21.453], [7.577, 1.991, 19.458], [2.601, 1.396, 15.831], [2.45, 4.872, 21.495], [5.94, 9.02, 25.136], [7.691, 1.011, 23.362], [4.191, 6.258, 23.369], [2.422, 10.124, 21.486], [9.438, -0.107, 23.661], [4.197, 3.464, 21.089], [5.939, 6.577, 25.188], [9.44, 6.579, 25.187], [4.197, 8.982, 23.176], [4.188, 3.731, 23.18], [2.44, -0.106, 23.661], [5.889, 7.613, 21.29], [7.628, 7.362, 19.462], [0.69, 1.006, 23.378], [4.128, 8.642, 21.052], [4.192, 7.727, 24.76], [9.432, 7.595, 21.279], [2.441, 9.02, 25.13], [7.69, 2.477, 24.757], [5.916, 0.792, 19.964], [7.86, 9.96, 19.63], [7.691, 3.735, 23.175], [5.945, 1.326, 25.185], [7.69, 7.728, 24.762], [9.439, 3.771, 25.132], [5.943, -0.109, 23.66], [4.041, 4.76, 19.5], [4.288, 2.078, 19.41], [9.47, 6.14, 19.849], [7.678, 8.65, 21.133], [4.109, 7.362, 19.409], [0.69, 2.479, 24.765], [4.16, 10.049, 19.539], [2.441, 5.141, 23.665], [9.436, 9.021, 25.133], [8.549, 0.85, 15.313], [4.595, 1.532, 16.364], [7.909, 5.025, 17.072], [0.621, 7.617, 17.331], [7.622, 2.974, 14.222], [0.624, 4.893, 19.639], [2.014, 8.55, 14.053], [6.254, 3.804, 17.522], [0.239, 9.595, 13.579], [2.395, 7.58, 21.252], [7.181, 1.844, 17.23], [0.701, 2.08, 19.595], [0.498, 1.233, 12.999], [5.208, 9.754, 13.325], [9.351, 2.983, 12.953], [0.663, 7.431, 19.46], [5.321, 7.188, 14.286], [7.908, 4.796, 19.377], [4.22, 10.042, 17.312], [7.686, 8.599, 17.58], [8.724, 9.602, 14.125], [6.895, 5.069, 14.862], [3.042, 9.777, 15.454], [2.7, 1.842, 13.648], [7.457, 0.682, 13.074], [9.37, 4.896, 21.527], [6.209, 10.342, 17.828], [2.186, 5.343, 15.31], [6.42, 6.725, 16.804], [5.85, 6.131, 19.776], [4.12, 3.602, 17.548], [2.488, 0.7, 17.73]]}, "run_times": ["melt and quench of 2 cells with the learned potential PET-MAD, 64 runs (174 atoms): 2,977 to 5,186 s each on 4 vCPUs (AMD EPYC, Intel Xeon).", "r²SCAN relaxation in VASP, 128 runs (174 atoms): 2,202 to 7,858 s each on 16 vCPUs (AMD EPYC, Intel Xeon).", "HSE06 single point in VASP, 4 runs (174 atoms): 1,638 to 2,605 s each on 16 vCPUs (AMD EPYC, Intel Xeon)."]}